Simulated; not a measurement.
{"material": "amorphous P₅Se₉₅", "family": "selector and phase-change alloys", "design": {"base": "Se", "second": "P", "second_percent": 5, "third": null, "third_percent": 0, "fourth": null, "fourth_percent": 0}, "nominal_atomic_percent": {"P": 5.0, "Se": 95.0}, "method": "One cell of this glass, which learned potentials quenched from the melt and DFT then relaxed. One cell's values scatter about the glass's. The melts were cooled under a load, which was chosen to bring six trial glasses near their measured densities. So fast a quench leaves more disorder than a real glass has, and the composition may really crystallise or unmix. VASP then calculated the cells in r²SCAN+rVV10 at one k-point, without spin. A cell counts as relaxed if no force is over 0.15 eV/Å. A learned potential proposes how the ions follow a strain or a field, and directions in which it slides are pinned. That can leave one cell's modulus a fifth too high. The moduli are Voigt's averages, an upper bound. Neighbours are counted within 0.4 Å of the sum of their covalent radii but not across four-membered rings, and their means are over the atoms. The mean bond length averages each kind of bond's median. The formation energy is from the elements' crystals and molecules, whose runs had their own cutoff and k-meshes, with no correction. The electrons' responses are plain r²SCAN's. The spectrum is of independent electrons on a finer mesh, with the empty bands raised by HSE06's shift. Tauc's line is fitted where α is 100,000 to 400,000 per cm. The index is at 1550 nm, from that spectrum alone. The index leaves out the defects' absorption, below the Tauc gap or under 0.25 eV in r²SCAN. A nearly gapless cell's index can be a fifth from the others'.", "check_against_measurements": {"summary": "Against measurements on chalcogenide films and glasses, this method's mean error, and its root-mean-square error in a change, were: density 3% low and 4% (32 cases, and 1 with no value); Young's modulus 14% low and 20% (32 cases); index 7% high and 11% (18 cases); dielectric constant κ 4% high and 24% (8 cases, and 2 with no value); Tauc gap 22% low and 29% (27 cases). Over amorphous materials of all sorts, they were 1% high and 2% for 50 bond lengths, and 1% high and 13% for 53 coordination numbers. Between like materials the Tauc gap did no better than predicting no change. There were too few cases to judge dielectric constant κ. No formation energy or thermal conductivity was compared.", "properties": {"density": {"bar": "met", "least_change_taken_as_resolved": "10%"}, "Young's modulus": {"bar": "missed, with an error in a change of 20%, against a bar of 13% and 44% for predicting no change", "least_change_taken_as_resolved": "22%"}, "refractive index": {"bar": "missed, with an error in a change of 11%, against a bar of 3.5% and 22% for predicting no change", "least_change_taken_as_resolved": "13%"}, "mean bond length": {"bar": "missed, with an error in a change of 2.7% among films, against a bar of 2% and 22% for predicting no change", "least_change_taken_as_resolved": "4%"}, "mean coordination number": {"bar": "missed, with an error in a change of 13% (15% among films), against a bar of 10% and 69% for predicting no change", "least_change_taken_as_resolved": "17%"}}, "failed": {"Tauc gap, between like materials": "an error in a change of 29%, against a bar of 9% and 24% for predicting no change"}}, "atoms_in_the_cell": {"P": 6, "Se": 95}, "density_g_per_cm3": 4.134, "youngs_modulus_gpa": 11.761, "mean_coordination": 2.059, "mean_bond_length_angstrom": 2.343, "formation_energy_ev_per_atom": 0.086, "static_dielectric_constant": 9.083, "refractive_index": 2.693, "tauc_gap_ev": 1.561, "bulk_modulus_gpa": 10.792, "shear_modulus_gpa": 4.46, "electronic_dielectric_constant": 7.187, "hse06_gap_between_levels_at_gamma_ev": 1.557, "failures": [], "structure_from_the_learned_potential": {"cubic_cell_side_angstrom": 14.566, "positions_angstrom": {"P": [[8.528, 11.754, 13.941], [14.215, 13.962, 13.557], [3.257, 6.145, 4.615], [10.375, 6.555, 4.408], [10.634, 8.796, 8.027], [4.399, 13.094, 2.94]], "Se": [[12.443, 8.363, 13.32], [0.548, 8.099, 3.599], [13.185, 13.162, 11.726], [0.741, 13.488, 6.035], [5.106, 0.688, 0.934], [7.762, 10.788, 12.033], [7.075, 12.289, 0.779], [8.654, 4.113, 5.459], [1.543, 2.174, 0.043], [0.235, 2.875, 1.951], [7.201, 7.421, 3.904], [10.451, 8.349, 10.258], [13.76, 8.524, 0.787], [9.797, 14.425, 1.699], [11.69, 4.44, 12.526], [4.464, 10.788, 2.908], [8.378, 11.832, 4.903], [0.731, 10.354, 4.41], [8.163, 5.379, 7.309], [2.617, 9.058, 12.746], [5.268, 10.284, 5.072], [12.075, 0.592, 1.864], [6.27, 6.775, 6.658], [9.793, 13.324, 12.803], [5.978, 9.095, 9.673], [8.214, 0.453, 12.893], [1.702, 11.939, 1.07], [0.604, 5.773, 8.846], [4.265, 10.527, 13.221], [4.5, 13.968, 11.669], [11.998, 0.592, 11.167], [4.695, 13.693, 5.106], [13.812, 2.386, 5.289], [9.876, 2.614, 9.275], [1.494, 1.125, 9.814], [2.279, 2.285, 7.9], [13.769, 3.819, 8.788], [7.46, 1.428, 3.543], [12.575, 3.707, 6.791], [11.889, 6.934, 7.537], [2.089, 2.791, 3.416], [1.693, 12.966, 13.509], [5.306, 7.415, 0.877], [5.188, 5.088, 0.238], [5.098, 5.221, 4.017], [0.472, 4.964, 12.357], [10.027, 10.541, 0.519], [5.438, 13.924, 9.498], [10.463, 12.884, 4.48], [2.939, 7.168, 6.452], [11.823, 3.56, 0.177], [13.404, 13.417, 1.116], [1.374, 6.001, 14.227], [7.457, 1.981, 5.777], [14.361, 1.652, 13.173], [0.419, 12.474, 8.136], [8.341, 7.191, 10.445], [7.955, 12.796, 6.993], [13.313, 0.064, 5.506], [5.245, 2.11, 2.752], [12.435, 10.081, 8.594], [10.116, 4.606, 1.335], [2.323, 8.989, 10.258], [3.948, 10.386, 9.483], [7.571, 2.36, 9.203], [6.935, 8.856, 7.531], [9.188, 8.502, 4.587], [9.409, 4.172, 12.158], [2.068, 13.419, 9.518], [5.717, 5.129, 11.065], [8.601, 6.348, 12.601], [11.252, 12.199, 8.792], [4.371, 5.177, 9.21], [1.673, 4.556, 4.933], [8.764, 1.509, 0.462], [11.766, 10.561, 13.455], [6.334, 9.259, 13.049], [12.368, 7.293, 5.274], [3.98, 1.645, 12.155], [7.513, 7.684, 1.464], [10.887, 6.718, 2.174], [10.559, 0.793, 7.849], [2.673, 7.508, 2.839], [4.03, 5.184, 12.828], [13.303, 11.06, 3.452], [12.017, 11.43, 5.447], [4.454, 2.996, 8.19], [12.65, 0.864, 8.924], [14.286, 6.648, 10.806], [14.059, 6.244, 1.067], [7.642, 14.557, 9.745], [5.715, 2.132, 13.679], [2.142, 13.515, 2.75], [3.876, 11.783, 6.223], [8.983, 11.574, 8.759]]}}, "structure_relaxed_by_dft": {"cubic_cell_side_angstrom": 14.562, "positions_angstrom": {"P": [[8.481, 11.655, 13.856], [14.309, 13.941, 13.63], [3.182, 6.063, 4.812], [10.25, 6.451, 4.264], [10.763, 8.807, 7.883], [4.561, 13.061, 2.91]], "Se": [[12.416, 8.264, 13.57], [0.527, 8.1, 3.898], [13.279, 13.101, 11.816], [0.689, 13.7, 6.026], [5.139, 0.851, 0.75], [7.749, 10.627, 11.962], [7.016, 12.334, 0.624], [8.646, 3.915, 5.525], [1.637, 2.116, 0.222], [0.248, 2.71, 2.105], [7.15, 7.628, 3.644], [10.527, 8.342, 10.106], [13.612, 8.459, 1.117], [9.772, 14.306, 1.527], [11.788, 4.428, 12.503], [4.532, 10.755, 2.995], [8.418, 11.793, 4.868], [0.768, 10.407, 4.548], [8.081, 5.271, 7.296], [2.512, 8.995, 12.375], [5.274, 10.321, 5.187], [12.009, 0.536, 1.856], [6.41, 6.861, 6.47], [9.803, 13.172, 12.664], [6.043, 9.03, 9.601], [8.254, 0.335, 12.704], [1.736, 11.825, 1.214], [0.619, 5.719, 9.166], [4.181, 10.433, 12.858], [4.448, 14.099, 11.63], [12.131, 0.581, 11.313], [4.878, 13.744, 5.03], [13.567, 2.564, 5.52], [9.767, 2.562, 9.378], [1.429, 1.247, 9.839], [2.175, 2.408, 7.901], [13.584, 3.931, 9.092], [7.372, 1.456, 3.443], [12.34, 3.802, 7.092], [11.983, 6.934, 7.385], [1.986, 2.659, 3.712], [1.73, 12.873, 13.636], [5.052, 7.527, 0.867], [5.121, 5.23, 0.158], [5.01, 5.147, 4.231], [0.578, 5.03, 12.608], [9.968, 10.542, 0.549], [5.317, 13.92, 9.445], [10.426, 12.929, 4.379], [2.826, 7.052, 6.668], [11.951, 3.445, 0.131], [13.443, 13.408, 1.155], [1.361, 5.956, 0.033], [7.296, 1.895, 5.704], [14.552, 1.65, 13.229], [0.418, 12.603, 8.083], [8.428, 7.14, 10.35], [8.04, 12.767, 6.977], [13.189, 0.209, 5.649], [5.219, 2.267, 2.566], [12.549, 10.078, 8.474], [10.162, 4.295, 1.314], [2.402, 8.804, 9.878], [4.013, 10.279, 9.219], [7.495, 2.295, 9.12], [7.22, 8.794, 7.531], [9.225, 8.489, 4.339], [9.49, 4.198, 12.171], [2.029, 13.546, 9.537], [5.83, 5.177, 10.945], [8.722, 6.4, 12.545], [11.347, 12.211, 8.734], [4.437, 5.334, 9.089], [1.523, 4.522, 5.076], [8.811, 1.414, 0.269], [11.798, 10.489, 13.568], [6.242, 9.095, 12.872], [12.273, 7.199, 5.057], [4.057, 1.829, 12.043], [7.234, 8.212, 1.225], [10.656, 6.525, 2.028], [10.546, 0.658, 8.055], [2.611, 7.478, 3.059], [4.101, 5.305, 12.642], [13.399, 11.177, 3.53], [12.038, 11.638, 5.49], [4.367, 3.151, 8.134], [12.663, 0.887, 9.051], [14.41, 6.785, 11.084], [13.954, 6.174, 1.314], [7.554, 14.479, 9.688], [5.862, 2.236, 13.495], [2.286, 13.479, 2.75], [3.926, 11.932, 6.236], [9.086, 11.526, 8.705]]}}, "run_times": ["melt and quench on a learned NEP in LAMMPS, and an anneal on PET-MAD-S 1.6, 6 runs (97 to 101 atoms): 1,385 to 1,611 s each on 4 vCPUs (AMD EPYC).", "r²SCAN+rVV10 relaxation in VASP, 6 runs (97 to 101 atoms): 690 to 3,545 s each on 16 vCPUs (AMD EPYC).", "r²SCAN response to a field in VASP, 4 runs (97 to 101 atoms): 1,342 to 4,060 s each on 16 vCPUs (AMD EPYC, Intel Xeon).", "r²SCAN+rVV10 force constants in VASP, 4 runs (97 to 101 atoms): 524 to 900 s each on 16 vCPUs (AMD EPYC, Intel Xeon).", "r²SCAN+rVV10 elastic constants in VASP, 6 runs (97 to 101 atoms): 847 to 2,192 s each on 16 vCPUs (AMD EPYC, Intel Xeon).", "HSE06 levels in VASP, 4 runs (97 to 101 atoms): 195 to 367 s each on 16 vCPUs (AMD EPYC).", "r²SCAN optical spectrum in VASP, 4 runs (97 to 101 atoms): 494 to 1,038 s each on 16 vCPUs (AMD EPYC)."]}